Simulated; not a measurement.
{"series": "Core levels after a step on hydroxylated α-Al₂O₃(0001), with 15.3 bridging OH per nm²: GaEt₃ loses one Et after another, the first as it arrives from the gas", "what_changes": "the number of ligands already lost", "about": "These values are gathered from the members' own records, and the series may have further members that aren't given here. A pair of members is compared in the methods that have both. The methods disagree on it if two put it in opposite orders, each by more than any stated margin, and it's otherwise too close to tell if one is within that margin. Signs are counted likewise. A percentage is null where the mean size is within the margin. Agreement between methods doesn't show that they're right.", "quantities": [{"quantity": "Ga 2p3/2 binding energy from the clean face's vacuum level, in eV", "methods_and_checks": ["Plane-wave PAW DFT in VASP 6.6.1, as the difference of total energies with and without a core hole, corrected on a surface for the hole's periodic images. Each functional takes the same structure, which r²SCAN+rVV10 in our DFT code relaxed, mostly from a learned potential's proposal. Each element's binding energies are tied to one measured line, so the functionals' agreement on their size shows little, and it's their changes between members that test them. The runs have a frozen core, and on our test molecules r²SCAN's 2p shifts of Al, Si, P and S were on average 6 to 7% larger than all-electron PySCF's, by up to 0.6 eV, and some metals' were off by as large a share or more. A small shift whose initial- and final-state parts nearly cancel can be off by a larger one. A member with unlike atoms of an element gives the sort that its note names. Unless the quantity names an element, that atom can be of another element from one member to the next, as the one that binds comes first. Outside metals each face has its own zero, its vacuum level, so a change of binding energy between faces includes that of their potentials, and spectra wouldn't show it as it stands. Members can differ in their site and coverage, and their own records have the known errors."], "members": [{"member": "0", "note": "2p3/2 of Ga in C4H10Ga, bonded to 2 C, and to 2 O of the surface; its sort is unchecked against measurements", "r²SCAN": 1121.14, "HSE06": 1121.17, "PBEsol": 1121.0}, {"member": "1", "note": "2p3/2 of Ga in C2H5Ga, bonded to C, and to 3 O of the surface; its sort is unchecked against measurements", "r²SCAN": 1120.99, "HSE06": 1121.03, "PBEsol": 1120.86}], "agreement": {"margin": 0.1, "all methods": {"on_each_member's_sign": {"agree": 2, "disagree": 0}, "on_each_pair's_order": {"agree": 1, "disagree": 0}}, "HSE06 against r²SCAN": {"on_each_member's_sign": {"agree": 2, "disagree": 0}, "on_each_pair's_order": {"agree": 1, "disagree": 0}, "mean_difference": 0.035, "mean_absolute_difference_as_percent_of_the_mean_size": 0.0, "mean_absolute_difference_in_changes_between_members_as_percent_of_their_mean_size": 6.7}, "PBEsol against r²SCAN": {"on_each_member's_sign": {"agree": 2, "disagree": 0}, "on_each_pair's_order": {"agree": 1, "disagree": 0}, "mean_difference": -0.135, "mean_absolute_difference_as_percent_of_the_mean_size": 0.0, "mean_absolute_difference_in_changes_between_members_as_percent_of_their_mean_size": 6.7}}}, {"quantity": "C 1s binding energy from the clean face's vacuum level, in eV", "methods_and_checks": ["Plane-wave PAW DFT in VASP 6.6.1, as the difference of total energies with and without a core hole, corrected on a surface for the hole's periodic images. Each functional takes the same structure, which r²SCAN+rVV10 in our DFT code relaxed, mostly from a learned potential's proposal. Each element's binding energies are tied to one measured line, so the functionals' agreement on their size shows little, and it's their changes between members that test them. The runs have a frozen core, and on our test molecules r²SCAN's 2p shifts of Al, Si, P and S were on average 6 to 7% larger than all-electron PySCF's, by up to 0.6 eV, and some metals' were off by as large a share or more. A small shift whose initial- and final-state parts nearly cancel can be off by a larger one. A member with unlike atoms of an element gives the sort that its note names. Unless the quantity names an element, that atom can be of another element from one member to the next, as the one that binds comes first. Outside metals each face has its own zero, its vacuum level, so a change of binding energy between faces includes that of their potentials, and spectra wouldn't show it as it stands. Members can differ in their site and coverage, and their own records have the known errors."], "members": [{"member": "0", "note": "1s of C in C4H10Ga, bonded to 2 H, C and Ga; its sort is unchecked against measurements", "r²SCAN": 288.16, "HSE06": 288.19, "PBEsol": 288.27}, {"member": "1", "note": "1s of C in C2H5Ga, bonded to 2 H, C and Ga; its sort is unchecked against measurements", "r²SCAN": 288.38, "HSE06": 288.41, "PBEsol": 288.49}], "agreement": {"margin": 0.1, "all methods": {"on_each_member's_sign": {"agree": 2, "disagree": 0}, "on_each_pair's_order": {"agree": 1, "disagree": 0}}, "HSE06 against r²SCAN": {"on_each_member's_sign": {"agree": 2, "disagree": 0}, "on_each_pair's_order": {"agree": 1, "disagree": 0}, "mean_difference": 0.03, "mean_absolute_difference_as_percent_of_the_mean_size": 0.0, "mean_absolute_difference_in_changes_between_members_as_percent_of_their_mean_size": 0.0}, "PBEsol against r²SCAN": {"on_each_member's_sign": {"agree": 2, "disagree": 0}, "on_each_pair's_order": {"agree": 1, "disagree": 0}, "mean_difference": 0.11, "mean_absolute_difference_as_percent_of_the_mean_size": 0.0, "mean_absolute_difference_in_changes_between_members_as_percent_of_their_mean_size": 0.0}}}, {"quantity": "shift from the substrate's own line, of a surface atom that the species has changed, in eV", "methods_and_checks": ["Plane-wave PAW DFT in VASP 6.6.1, as the difference of total energies with and without a core hole, corrected on a surface for the hole's periodic images. Each functional takes the same structure, which r²SCAN+rVV10 in our DFT code relaxed, mostly from a learned potential's proposal. Each element's binding energies are tied to one measured line, so the functionals' agreement on their size shows little, and it's their changes between members that test them. The runs have a frozen core, and on our test molecules r²SCAN's 2p shifts of Al, Si, P and S were on average 6 to 7% larger than all-electron PySCF's, by up to 0.6 eV, and some metals' were off by as large a share or more. A small shift whose initial- and final-state parts nearly cancel can be off by a larger one. A member with unlike atoms of an element gives the sort that its note names. Unless the quantity names an element, that atom can be of another element from one member to the next, as the one that binds comes first. Outside metals each face has its own zero, its vacuum level, so a change of binding energy between faces includes that of their potentials, and spectra wouldn't show it as it stands. Members can differ in their site and coverage, and their own records have the known errors."], "members": [{"member": "0", "note": "1s of surface O bonded to 2 Al, and to Ga of the species; its sort is unchecked against measurements", "r²SCAN": -0.34, "HSE06": -0.32, "PBEsol": -0.3}, {"member": "1", "note": "1s of surface O bonded to 2 Al, and to Ga of the species; its sort is unchecked against measurements", "r²SCAN": -0.42, "HSE06": -0.39, "PBEsol": -0.38}], "agreement": {"margin": 0.1, "all methods": {"on_each_member's_sign": {"agree": 2, "disagree": 0}, "on_each_pair's_order": {"agree": 0, "disagree": 0, "too_close_to_tell": 1}}, "HSE06 against r²SCAN": {"on_each_member's_sign": {"agree": 2, "disagree": 0}, "on_each_pair's_order": {"agree": 0, "disagree": 0, "too_close_to_tell": 1}, "mean_difference": 0.025, "mean_absolute_difference_as_percent_of_the_mean_size": 6.6, "mean_absolute_difference_in_changes_between_members_as_percent_of_their_mean_size": null}, "PBEsol against r²SCAN": {"on_each_member's_sign": {"agree": 2, "disagree": 0}, "on_each_pair's_order": {"agree": 0, "disagree": 0, "too_close_to_tell": 1}, "mean_difference": 0.04, "mean_absolute_difference_as_percent_of_the_mean_size": 10.5, "mean_absolute_difference_in_changes_between_members_as_percent_of_their_mean_size": null}}}]}